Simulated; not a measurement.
{"formula": "Hf4CoNiP2", "space_group": "Pm", "property": "magnetic moments under pressure", "method": {"name": "r²SCAN, from cells of slightly less and more volume with the shape and atoms relaxed, at 0 K", "program": "dft", "known_error": "In our tests of r²SCAN on three strongly magnetic metals, the net moment's fall with pressure was within 12% of the measured one in two of them, but three times too small in YFe₂, and in 29 crystals whose d ln m/d ln V was 1 or more, another meta-GGA found no magnetic order in half, and typically differed by a factor of two in the rest."}, "notes": ["The values leave out spin–orbit coupling.", "The remaining notes are on the crystal's structure and ground state.", "r²SCAN puts the magnetic metals Cr, Fe and Co too low in energy beside many of their compounds, so one that has been made can seem unstable, most of all where that element is among its competing phases."], "caution": "The crystal's structure or ground state is in some doubt; see the notes after the results.", "values": {"log_moment_slope_with_log_volume": 9.75, "hydrostatic_bulk_modulus_GPa": 169}, "structure": {"cell": {"a": 5.156, "b": 3.575, "c": 7.394, "beta": 109.28}, "sites": [["Hf", "1a", 0, 0, 0], ["Hf", "1a", 0.4876, 0, 0.4969], ["Hf", "1b", 0.0687, 0.5, 0.6513], ["Hf", "1b", 0.5526, 0.5, 0.1363], ["Co", "1a", 0.4172, 0, 0.8663], ["Ni", "1b", 0.1333, 0.5, 0.2827], ["P", "1a", 0.9171, 0, 0.3621], ["P", "1b", 0.6375, 0.5, 0.782]], "relaxed_in": "r²SCAN", "starting_structure": "a calculated one from the Open Quantum Materials Database"}, "ground_state": {"method": "r²SCAN", "program": "dft", "energy_above_hull_meV_per_atom": 8, "magnetic_order": "antiferromagnetic"}, "notes_on_the_results": {"notes": ["With 2% less and more volume (steps of 0.02 in ln V), and the shape and atoms relaxed, in the same magnetic order, the pressure changes by +3.51 and −3.24 GPa, which is a bulk modulus of 169 GPa. Each 1% of volume changes a by 0.30%, b by 0.29% and c by 0.37%, and the angles too.", "The integral of the spin density's size, which is 0.13 μB per atom, changes by −21.87% when squeezed and by +17.14% when stretched, so d ln m/d ln V is 9.75.", "The remaining notes are on the crystal's structure and ground state.", "DFT often gives a metal weak moments that the real one lacks, so this one's may not be real."]}, "run_times": {"this_property": ["r²SCAN relaxation in a fixed cell, 8 runs (16 atoms, 384 k-points, spin-polarised): from 2.9 min (2 steps) to 6.7 min (4 steps) on 16 vCPUs (AMD EPYC), summing to 34 min."]}}